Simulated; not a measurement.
{"formula": "Zr6PdAl", "space_group": "I4/mmm", "property": "optical response and colour of a metal", "method": {"name": "r²SCAN", "program": "dft", "known_error": "In our tests on 21 metals, its reflectance near 633 nm missed the measured one by 4 percentage points in the median, but by 19 to 28 in copper, TiN and AuAl₂, and in an earlier test by 38 in VN."}, "notes": ["The spectrum is that of independent particles, without local fields or spin–orbit coupling. The free electrons' damping isn't calculated, but taken as 0.1 eV. The transitions between bands are smeared by 0.1 eV, and their lifetimes, which would smooth peaks and dips, are left out.", "A reflectance is a flat surface's at normal incidence, and the colour is that of its mirror reflection in daylight. They and ε are means over polarisations. The film is free-standing and has that mean ε, and the sunlight is AM1.5G. The sphere is far smaller than the wavelength, and a value for a range is a mean over photon energy.", "The lowest plasmon is taken as the first energy at which ε₁ rises through zero with an ε₂ under 2, or under 5 if that zero is sharp. The strongest peak of energy loss can lie far higher. Over 8 eV ε₁ often grazes zero, so the plasmon can be many eV wide, and another zero could have counted. Its energy hasn't been tested against measurement."], "structure": {"cell": {"a": 4.472, "c": 16.962}, "sites": [["Zr", "4e", 0, 0, 0.2494], ["Zr", "8g", 0, 0.5, 0.1152], ["Pd", "2a", 0, 0, 0], ["Al", "2b", 0, 0, 0.5]], "relaxed_in": "r²SCAN", "starting_structure": "a calculated one from the Alexandria database"}, "values": {"unscreened_plasma_energy_of_free_electrons_eV": 3.13, "least_unscreened_plasma_energy_over_polarisations_eV": 2.54, "polarisation_of_plasmon_and_onset": "across c", "lowest_plasmon_eV": 16.03, "interband_onset_eV": null, "reflectance_percent": {"450 nm": 51, "550 nm": 62, "633 nm": 61, "650 nm": 61}, "permittivity_at_633_nm": {"ε1": -5.7, "ε2": 23}, "interband_ε2": {"0.5 eV": 91, "0.75 eV": 59, "1 eV": 50, "1.25 eV": 39, "1.5 eV": 31, "2 eV": 23, "3 eV": 13, "5 eV": 10}, "plasmonic_quality_−ε1/ε2_at_633_nm": 0.25, "colour_CIELAB": {"L*": 82, "a*": -1, "b*": 8, "C*": 8}, "sunlight_absorbed_by_an_opaque_piece_percent": 37, "daylight_through_a_10_nm_film_percent": 23, "width_of_hyperbolic_range_eV": 0.0, "absorption_of_a_small_sphere_in_water_um2_per_um3": {"400 to 700 nm": 17, "700 to 1350 nm": 4.2}, "mean_interband_ε2_from_800_to_2500_nm": 51}, "ground_state": {"method": "r²SCAN", "program": "dft", "energy_above_hull_meV_per_atom": 88, "magnetic_order": "none"}, "notes_on_the_results": {"notes": ["The free electrons' plasma energy is 3.13 eV (3.4 across c and 2.5 along c). The plasmon is given for light polarised across c, where the crystal conducts best. That polarisation's ε₁ first rises through zero at 3.09 eV, but with an ε₂ of 14 that is too damped to count as a plasmon. The lowest zero that is sharp, or has little loss, is the plasmon at 16.03 eV.", "For light polarised across c, the ε₂ of the transitions between bands is already over 1 at 0.3 eV, the lowest energy that is looked at, so no onset is given. A clear window, in which it stays under 1 just above the plasmon, is looked for only where the plasmon lies under 5 eV.", "At 633 nm, depending on the polarisation, it reflects 59% across c and 65% along c, a contrast of 6 points.", "The absorption of a small sphere of it in water has no strong, clear peak between 0.5 and 5 eV, but rises to 51 μm² per μm³ by 5 eV. The sphere's plasmon needs ε₁ near −3.5 and a small ε₂.", "From 0.3 eV, the lowest energy that is looked at, to 0.48 eV, ε₁ is negative for one polarisation and positive for another, and that is the widest of several such stretches. But to count as hyperbolic it has to be larger in size than ε₂ in both, and no such range is 0.05 eV wide. Within that stretch it comes nearest at 0.38 eV, where ε is −78 + 131i across c and 13 + 150i along c."]}, "run_times": {"this_property": ["r²SCAN single point with independent-particle optics (8 atoms, 400 k-points, 200-point k-mesh for the optics, 132 bands, k·p interpolation between the k-points): 61 s on 4 vCPUs (AMD EPYC)."]}}